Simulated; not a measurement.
{"formula": "Ba3ZnSi2", "space_group": "P2_1/c", "property": "elastic stiffness", "method": {"name": "r²SCAN, from the stresses under strains of about 1% with the atoms relaxed, at 0 K", "program": "dft", "known_error": "In our tests of r²SCAN on semiconductors and insulators without moments, the bulk modulus was typically 6% from the measured one (167 crystals), and the shear modulus 4%, mostly too high (57)."}, "notes": ["The constants are the independent ones, in Voigt's notation, with x along a and y in the plane of a and b.", "The first three moduli are a polycrystal's, as Hill's means of Reuss's and Voigt's bounds, and they give the sound speeds and the Debye temperature. The hydrostatic bulk modulus is a single crystal's, in the limit of zero pressure. The minimum conductivity is Cahill's estimate of what vibrations alone would carry in the same solid fully disordered, at high temperature, and isn't the crystal's.", "An elastically stable crystal can still have unstable vibrations."], "values": {"bulk_modulus_GPa": 26.1, "shear_modulus_GPa": 9.5, "young_modulus_GPa": 25.4, "poisson_ratio": 0.34, "elastically_stable": true, "elastic_constants_GPa": {"C11": 31.6, "C12": 25.2, "C13": 17.1, "C22": 38.2, "C23": 18.5, "C33": 45.4, "C44": 9.9, "C55": 10.4, "C66": 13.5, "C15": -1.4, "C25": 2.4, "C35": -1.9, "C46": 1.1}, "density_g_per_cm3": 3.92, "hydrostatic_bulk_modulus_GPa": 25.8, "bulk_modulus_bounds_GPa": [25.8, 26.3], "shear_modulus_bounds_GPa": [8.6, 10.4], "universal_anisotropy_index": 1.1, "bulk_over_shear_modulus": 2.75, "young_moduli_along_x_y_z_GPa": [13.7, 16.1, 34.4], "linear_compressibilities_along_x_y_z_per_TPa": [19.5, 7.42, 11.8], "longitudinal_sound_speed_km_per_s": 3.14, "transverse_sound_speed_km_per_s": 1.55, "mean_sound_speed_km_per_s": 1.75, "debye_temperature_K": 155, "minimum_lattice_thermal_conductivity_W_per_m_K": 0.31}, "structure": {"cell": {"a": 8.002, "b": 11.314, "c": 10.596, "beta": 109.53}, "sites": [["Ba", "4e", 0.2068, 0.0245, 0.3872], ["Ba", "4e", 0.2463, 0.0638, 0.9784], ["Ba", "4e", 0.29, 0.7234, 0.1869], ["Zn", "4e", 0.2177, 0.1786, 0.6729], ["Si", "4e", 0.0312, 0.7068, 0.3774], ["Si", "4e", 0.4487, 0.0455, 0.7259]], "relaxed_in": "r²SCAN", "starting_structure": "a calculated one from the Alexandria database"}, "ground_state": {"method": "r²SCAN", "program": "dft", "energy_above_hull_meV_per_atom": 42, "magnetic_order": "none"}, "notes_on_the_results": {"notes": ["The remaining notes are on the crystal's structure and ground state.", "At its size, the gap in r²SCAN is typically 20 to 40% too narrow, by our tests, and can be under half the real one."]}, "run_times": {"this_property": ["r²SCAN relaxation in a fixed cell for the elastic constants, 9 runs (24 atoms, 60 k-points): from 22 s (1 step) to 79 s (4 steps) on 16 vCPUs (AMD EPYC), summing to 8.0 min.", "r²SCAN single point for the elastic constants (24 atoms, 60 k-points): 15 s on 16 vCPUs (AMD EPYC).", "Together these used 2.2 vCPU-hours."]}}